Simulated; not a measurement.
{"title": "On Ru(0001) with an adatom, one Ru atom takes 3 HCOO", "sort": "ligands on a metal's adatom", "process": "A model of a step in thermal atomic layer etching. Materials and reagents are varied systematically, so this pair needn't be a known or workable etch.", "surface": "Ru(0001) with an adatom. The reacting atom is the added Ru. It starts with 3 Ru as neighbours.", "notation": "Each energy is that of its equation's right side less the left, so it's negative where energy is released. What isn't in square brackets is a gas.", "series": [{"series": "On metals with an adatom, a metal atom takes 3 HCOO", "what_changes": "the surface", "here": "Ru(0001) with an adatom"}, {"series": "On Ru(0001) with an adatom, one Ru atom takes 3 of an anionic ligand", "what_changes": "the ligand", "here": "HCOO"}, {"series": "On Ru(0001) with an adatom, one Ru atom takes one HCOO after another", "what_changes": "their number", "here": 3}], "method": {"slab": "The slab was cut from the crystal at r²SCAN+rVV10's lattice, with 3 atomic layers, of which the lowest is held at the bulk's places. One further atom sits where the crystal would go on. For this record DFT relaxed all but the 25 held atoms of the slab's 76 (Ru₇₆), in a periodic cell of 13.49 by 13.49 Å at 60° (1.57 nm²) that is 25 Å high.", "dft": "Plane-wave PAW DFT in our DFT code, with a cutoff of 570 eV (around which the plane waves fade out), a 3×3 mesh of k-points centred on Γ, Gaussian smearing of 0.1 eV and a dipole correction. Each gas is one molecule in a box, at the same cutoff. Structures were converged on r²SCAN+rVV10's own forces, to 0.03 eV/Å unless a doubt says otherwise, by our optimiser, in which a learned potential only chooses the next point. Each energy is then a single point with a search for lower electronic states, magnetic ones included. The values in rev-vdW-DF2 and RPBE are such single points on r²SCAN+rVV10's structures, and not those methods' own minima or saddles. RPBE has no dispersion term, so can put a state that dispersion binds, as it does a large adsorbed molecule, far too high.", "search": "Each changed surface was searched with the potential PET-MAD-S 1.6, learned from r²SCAN without spin, with D3(BJ) added, in 144 relaxations from random starts, short hot dynamics and ligands placed anew. The lowest forms were then annealed and ranked again by a second learned potential, for further starts. Only forms in which every ligand is whole and bonded to the reacting atom, and no other metal atom has moved by over 1.6 Å, were counted. Each ligand also had to be no more than 0.3 Å further from the adatom than from the terrace. Molecules' shapes and spins were searched with the learned potential OrbMol-v2. DFT relaxed the lowest one or few of each, and its own lowest is given. A lower form may exist.", "crystal": "The bulk crystal is Ru in the space group P6_3/mmc, relaxed in r²SCAN+rVV10, with a 20×20×11 mesh of k-points."}, "known_errors": ["This sort of step hasn't been checked against measurements on surfaces.", "A search with twice the effort and another seed led DFT to a form of one of the changed surfaces over 0.1 eV lower in 11 of 46 repeated cases (by up to 1.33 eV). Those repeats were made without any deeper search. On halides, slabs with 1.5 to 2.1 times the atoms changed 12 cases' energies by 0.076 eV on average (2.1% of their mean size), and by at most 0.22. VASP, on the same structures and where it found the same total moments, changed 26 cases' energies by 0.035 eV on average (1.3% of their mean size), and by at most 0.18. A finer k-mesh changed 24 cases' energies by 0.007 eV on average (0.2% of their mean size), and by at most 0.08.", "Molecules and crystals passed our check of the changes between like cases, against measured or tabulated enthalpies, which include the vibrations that these energies lack. r²SCAN+rVV10's mean errors, with their shares of the enthalpies' mean size, were 0.17 eV (5%) for 19 sublimations of halides, 0.10 eV (9%) for 13 gaseous dimers and adducts, 0.31 eV (33%) for 9 gas reactions that each exchange two to four F for Cl (half of it from InF₃ alone) and 0.33 eV (35%) for 4 reactions that form gaseous acetylacetonates. In the first two groups its values mostly lie above the enthalpies. On r²SCAN+rVV10's structures the four shares were 4, 8, 50 and 52% in HSE06-D3(BJ); 11, 10, 39 and 46% in rev-vdW-DF2; 43, 42, 41 and 53% in RPBE; 4, 5, 35 and 24% in ωB97M-V.", "Energies are electronic ones, extrapolated to no smearing, with no zero-point, thermal or entropy terms and no spin–orbit coupling. They hold for this slab and coverage, and the slab's size wasn't varied for this case.", "These are differences between minima. No barrier was calculated, nor any decomposition of the ligands, and each gas is the one written molecule, though some would condense or form larger ones."], "doubts": ["Some of these results are doubtful; see the notes after them."], "values": [{"quantity": "energy to take up the last ligand from its acid", "definition": "[the surface with 2 HCOO on its Ru atom] + HCOOH → [the surface with 3 HCOO on its Ru atom] + 0.5 H₂", "eV": {"r²SCAN+rVV10": -0.73, "rev-vdW-DF2": -0.62, "RPBE": 0.07}, "agreement": "The 2 methods with dispersion agree on the sign, and span 0.11 eV, or 15% of r²SCAN+rVV10's value. RPBE, without dispersion, has the opposite sign to r²SCAN+rVV10."}, {"quantity": "energy for the atom to leave with its ligands", "definition": "[the surface with 3 HCOO on its Ru atom] → [the surface without its Ru atom] + Ru(HCOO)₃", "eV": {"r²SCAN+rVV10": 4.19, "rev-vdW-DF2": 3.96, "RPBE": 2.01}, "agreement": "The 2 methods with dispersion agree on the sign, and span 0.23 eV, or 5% of r²SCAN+rVV10's value. RPBE, without dispersion, has the same sign as r²SCAN+rVV10."}, {"quantity": "energy of the whole removal from this site", "definition": "[the starting surface] + 3 HCOOH → [the surface without its Ru atom] + Ru(HCOO)₃ + 1.5 H₂", "eV": {"r²SCAN+rVV10": 0.58, "rev-vdW-DF2": 0.89, "RPBE": 1.07}, "agreement": "The 2 methods with dispersion agree on the sign, and span 0.31 eV, or 53% of r²SCAN+rVV10's value. RPBE, without dispersion, has the same sign as r²SCAN+rVV10."}, {"quantity": "energy of the whole removal from the bulk crystal", "definition": "[one Ru atom's share of the bulk crystal] + 3 HCOOH → Ru(HCOO)₃ + 1.5 H₂", "eV": {"r²SCAN+rVV10": 2.31, "rev-vdW-DF2": 2.62, "RPBE": 2.66}, "agreement": "The 2 methods with dispersion agree on the sign, and span 0.31 eV, or 13% of r²SCAN+rVV10's value. RPBE, without dispersion, has the same sign as r²SCAN+rVV10."}], "notes": ["In the search for the surface with 3 HCOO on its Ru atom, DFT met a form 0.61 eV lower in which a ligand was no longer bonded to the reacting atom. That form was passed over, so the state may be metastable.", "In rev-vdW-DF2 the atoms' moments differ much from r²SCAN+rVV10's in the starting surface.", "In RPBE the atoms' moments differ much from r²SCAN+rVV10's in the starting surface."], "states": {"about": "All of these are r²SCAN+rVV10's, unless a key names another method. An atom's number is its place in the cell, and a bonded neighbour is any atom within about 1.3 times the sum of the covalent radii. Atoms' moments are Hirshfeld's. Where a molecule has no bound empty level, its LUMO is a state of its box. A d band's centre is taken from 10 eV below the Fermi level to 5 eV above. The dipole is the whole cell's, and is positive where its positive end is on top. Numbers differ from state to state. Positions are those of the reacting atom, its ligands and their bonded neighbours, or of the atoms around a vacancy, with the vacuum along +z.", "each": [{"state": "the starting surface", "formula": "Ru₇₆", "bonded_neighbours_Å": {"Ru76": "Ru69 2.41, Ru64 2.41, Ru68 2.41"}, "bonds_that_tie_it_to_the_surface_Å": {"Ru76": [2.41, 2.41, 2.41]}, "bader_charges_e": {"Ru76": 0.0}, "moments_muB": {"cell": 2.05, "Ru76": 1.57}, "work_function_eV": 4.77, "d_band_centres_from_the_fermi_level_eV": {"Ru76": -1.47}, "dipole_e_Å": 0.26, "positions_Å": "Ru64 10.79 4.57 10.15; Ru68 9.35 7.06 10.15; Ru69 12.23 7.06 10.15; Ru76 10.79 6.23 11.90"}, {"state": "the surface with 2 HCOO on its Ru atom", "formula": "Ru₇₆C₂H₂O₄", "other_starts_relaxed_by_dft_lie_higher_by_eV": [0.0, 0.09, 0.23], "bonded_neighbours_Å": {"Ru76": "O81 2.05, O77 2.05, Ru64 2.32, Ru68 2.32, Ru69 2.77, Ru63 3.10"}, "bonds_that_tie_it_to_the_surface_Å": {"Ru76": [2.32, 2.32, 2.77, 3.1]}, "ligands'_bonds_to_metal_atoms_Å": ["HCOO: O77–Ru76 2.05, O79–Ru69 2.15", "HCOO: O81–Ru76 2.05, O83–Ru63 2.14"], "rise_from_its_starting_place_Å": -0.01, "bader_charges_e": {"Ru76": 0.51, "O77": -1.17, "O79": -1.23, "O81": -1.18, "O83": -1.22, "sum over the ligands": -1.22}, "work_function_eV": 4.62, "d_band_centres_from_the_fermi_level_eV": {"Ru76": -1.54}, "dipole_e_Å": 0.4}, {"state": "the surface with 3 HCOO on its Ru atom", "formula": "Ru₇₆C₃H₃O₆", "other_starts_relaxed_by_dft_lie_higher_by_eV": [0.07], "bonded_neighbours_Å": {"Ru76": "O79 2.17, O85 2.17, O83 2.17, Ru68 2.38, Ru69 2.38, Ru64 2.39"}, "bonds_that_tie_it_to_the_surface_Å": {"Ru76": [2.38, 2.38, 2.39]}, "ligands'_bonds_to_metal_atoms_Å": ["HCOO: O77–Ru73 2.09, O79–Ru76 2.17", "HCOO: O81–Ru63 2.09, O83–Ru76 2.17", "HCOO: O85–Ru76 2.17, O87–Ru65 2.09"], "rise_from_its_starting_place_Å": -0.05, "bader_charges_e": {"Ru76": 0.67, "O77": -1.22, "O79": -1.2, "O81": -1.22, "O83": -1.2, "O85": -1.2, "O87": -1.22, "sum over the ligands": -1.89}, "moments_muB": {"cell": 0.8, "Ru76": 0.48, "O77": 0.0, "O79": 0.01, "O81": 0.0, "O83": 0.01, "O85": 0.01, "O87": 0.0}, "work_function_eV": 4.79, "d_band_centres_from_the_fermi_level_eV": {"Ru76": -1.45}, "dipole_e_Å": 0.26, "positions_Å": "Ru63 8.06 4.66 10.14; Ru64 10.79 4.54 10.16; Ru65 13.51 4.66 10.14; Ru68 9.33 7.07 10.16; Ru69 12.25 7.07 10.16; Ru73 10.79 9.37 10.14; Ru76 10.79 6.24 11.84; O77 10.79 9.79 12.19; C78 10.79 9.06 13.23; O79 10.79 7.83 13.32; H80 10.78 9.63 14.17; O81 7.71 4.45 12.18; C82 8.34 4.81 13.22; O83 9.41 5.43 13.31; H84 7.85 4.52 14.17; O85 12.17 5.43 13.31; C86 13.24 4.81 13.22; O87 13.87 4.45 12.18; H88 13.73 4.52 14.17"}, {"state": "HCOOH", "formula": "CH₂O₂", "bonded_neighbours_Å": {"H1": "O2 0.97"}, "bader_charges_e": {"H1": 0.59, "O4": -1.21}}, {"state": "H₂", "formula": "H₂", "bonded_neighbours_Å": {"H1": "H2 0.74"}, "bader_charges_e": {"H1": 0.0, "H2": 0.0}}, {"state": "the surface without its Ru atom", "formula": "Ru₇₅", "work_function_eV": 5.07, "dipole_e_Å": 0.0}, {"state": "Ru(HCOO)₃", "formula": "RuC₃H₃O₆", "bonded_neighbours_Å": {"Ru1": "O10 2.07, O12 2.07, O6 2.07, O4 2.07, O2 2.07, O8 2.07, C11 2.42, C7 2.43, C3 2.43"}, "bader_charges_e": {"Ru1": 1.57, "O2": -1.14, "O4": -1.14, "O6": -1.14, "O8": -1.14, "O10": -1.14, "O12": -1.14}, "moments_muB": {"molecule": 1.0, "Ru1": 0.91}, "homo_lumo_gap_eV": {"r²SCAN+rVV10": 1.53}, "positions_Å": "Ru1 9.13 8.51 8.04; O2 8.26 7.59 6.39; C3 7.12 7.84 6.86; O4 7.06 8.45 7.97; H5 6.21 7.53 6.33; O6 9.77 6.60 8.52; C7 10.96 6.95 8.29; O8 11.17 8.14 7.93; H9 11.79 6.24 8.41; O10 9.64 9.73 9.64; C11 9.30 10.75 8.96; O12 8.87 10.55 7.79; H13 9.38 11.75 9.38"}]}, "notes_on_the_results": {"doubts": ["The program warned of the electronic state or energy of the surface with 2 HCOO on its Ru atom (unconfirmed state).", "The program warned of the electronic state or energy of the surface with 3 HCOO on its Ru atom (unconfirmed state)."]}, "run_times": ["r²SCAN+rVV10 relaxation in our DFT code, with the learned potential PET-MAD choosing the steps, 9 runs (76 to 88 atoms): 628 to 3,766 s each on 32 vCPUs (AMD EPYC, Intel Xeon).", "r²SCAN+rVV10 single point in our DFT code, with a search for lower electronic states, 9 runs (76 to 88 atoms): 625 to 2,435 s each on 32 vCPUs (AMD EPYC).", "rev-vdW-DF2 single point in our DFT code, with a search for lower electronic states, 2 runs (76 to 88 atoms): 270 to 407 s each on 32 vCPUs (AMD EPYC).", "RPBE single point in our DFT code, with a search for lower electronic states, 2 runs (76 to 88 atoms): 282 to 343 s each on 32 vCPUs (AMD EPYC).", "search for low forms with the learned potential PET-MAD and D3(BJ), 4 runs (75 to 88 atoms): 1,035 to 1,793 s each on 16 vCPUs (AMD EPYC).", "anneals by molecular dynamics, and relaxations with a learned potential, and not DFT, 3 runs (75 to 88 atoms): 63 to 162 s each on one shared H100.", "rev-vdW-DF2 single point in our DFT code, with a search for lower electronic states, 2 runs (75 to 84 atoms): 595 to 867 s each on 16 vCPUs (AMD EPYC).", "RPBE single point in our DFT code, with a search for lower electronic states, 2 runs (75 to 84 atoms): 503 to 667 s each on 16 vCPUs (AMD EPYC).", "search for a molecule's low forms with the learned potential OrbMol-v2, 3 runs (2 to 13 atoms): 11 to 59 s each on 8 vCPUs (AMD EPYC, Intel Xeon).", "r²SCAN+rVV10 relaxation of a molecule in our DFT code, with the learned potential OrbMol-v2 choosing the steps, 3 runs (2 to 13 atoms): 10 to 155 s each on 16 vCPUs (AMD EPYC).", "r²SCAN+rVV10 single point of a molecule in our DFT code, with a search for lower electronic states, 2 runs (2 to 5 atoms): 37 to 40 s each on 8 vCPUs (AMD EPYC).", "rev-vdW-DF2 single point of a molecule in our DFT code, with a search for lower electronic states, 2 runs (2 to 5 atoms): 16 to 21 s each on 8 vCPUs (AMD EPYC).", "RPBE single point of a molecule in our DFT code, with a search for lower electronic states, 2 runs (2 to 5 atoms): 8 to 13 s each on 8 vCPUs (AMD EPYC).", "r²SCAN+rVV10 relaxation in our DFT code, with the learned potential PET-MAD choosing the steps (75 atoms): 186 s on 16 vCPUs (AMD EPYC).", "r²SCAN+rVV10 single point in our DFT code, with a search for lower electronic states (75 atoms): 2,138 s on 16 vCPUs (AMD EPYC).", "r²SCAN+rVV10 single point of a molecule in our DFT code, with a search for lower electronic states (13 atoms): 92 s on 16 vCPUs (AMD EPYC).", "rev-vdW-DF2 single point of a molecule in our DFT code, with a search for lower electronic states (13 atoms): 76 s on 16 vCPUs (AMD EPYC).", "RPBE single point of a molecule in our DFT code, with a search for lower electronic states (13 atoms): 32 s on 16 vCPUs (AMD EPYC).", "r²SCAN+rVV10 single point of the bulk crystal in our DFT code, with a search for lower electronic states (2 atoms): 7 s on 16 vCPUs (AMD EPYC).", "rev-vdW-DF2 single point of the bulk crystal in our DFT code, with a search for lower electronic states (2 atoms): 6 s on 16 vCPUs (AMD EPYC).", "RPBE single point of the bulk crystal in our DFT code, with a search for lower electronic states (2 atoms): 5 s on 16 vCPUs (AMD EPYC)."]}